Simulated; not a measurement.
{"formula": "Mg3V2O8", "space_group": "R-3m", "property": "point defect", "of": {"defect": "N on O's site", "site": ["O", "18h", 0.154, 0.846, 0.5824]}, "method": {"name": "HSE06 supercell at one k-point, with the atoms held where r²SCAN left them after a search in PBEsol, and corrected for its size", "program": "VASP 6.6.1, with our DFT code for the band gap and the permittivities, and pydefect 0.10.1 for the correction", "known_error": "Only two deep acceptors' levels were checked, which were 0.06 and 0.13 eV deeper than measured; it binds localised holes less deeply than our study in r²SCAN, by up to 2 eV in the widest gaps."}, "notes": ["VASP then ran HSE06 on six of the defect's structures and on the perfect cell, with the atoms held. Those are the states that were stable in r²SCAN or might become so, and the hybrid hasn't tested any other charge. The valence-band top is the perfect cell's highest level, moved by r²SCAN's step from its k-point to the true top, and the gap of 5.0 eV is HSE06's by our DFT code.", "The remaining notes are on the crystal's structure and ground state.", "In our tests on thirteen oxides of pentavalent V, the gap in r²SCAN was from 13% narrower than the measured one to 30% wider, and more often wider."], "caution": "Some of these results are doubtful; see the notes after them.", "values": {"host_band_gap_eV": 4.98, "stable_charges": [3, 2, 1, 0, -1], "further_charges_may_be_stable": true, "transition_levels": [{"charges": "+3/+2", "above_valence_band_eV": 1.09, "below_conduction_band_eV": 3.88}, {"charges": "+2/+1", "above_valence_band_eV": 1.12, "below_conduction_band_eV": 3.86}, {"charges": "+1/0", "above_valence_band_eV": 1.8, "below_conduction_band_eV": 3.18}, {"charges": "0/-1", "above_valence_band_eV": 2.47, "below_conduction_band_eV": 2.51}]}, "structure": {"cell": {"a": 5.992, "c": 13.728}, "sites": [["Mg", "9d", 0.5, 0, 0.5], ["V", "6c", 0, 0, 0.3759], ["O", "6c", 0, 0, 0.2445], ["O", "18h", 0.154, 0.846, 0.5824]], "relaxed_in": "r²SCAN", "starting_structure": "a calculated one from the Materials Project"}, "ground_state": {"method": "r²SCAN", "program": "our DFT code", "energy_above_hull_meV_per_atom": 19, "magnetic_order": "none"}, "notes_on_the_results": {"notes": ["Charges from +3 to −1 were calculated, in a supercell of 78 atoms whose images lie 9.8 Å apart. There, at one mean-value k-point, away from Γ, VASP relaxed 18 defect structures with PBEsol, and then, with r²SCAN, the best at each charge that the defect held. A relaxation stops, often at its first step in the second functional, once it is predicted to gain under 4 meV more in the first or 8 meV in the second, and that gain is counted. One that runs out of steps may have up to 50 meV left. The size correction (after Kumagai and Oba) uses a static permittivity of 8.4 to 9.3 by axis. Of two sites it is on the one that is lowest at a charge of −1, by 0.00 eV in PBEsol. Its other charges were started only there, and on another site its levels may differ.", "As the Fermi level rises through the gap, the defect's charge goes from +3 to +2, then +1, then 0, then −1. (+3/+2) lies 1.09 eV above the valence-band top and 3.88 eV below the conduction-band bottom. (+2/+1) lies 1.12 eV above the valence-band top and 3.86 eV below the conduction-band bottom. (+1/0) lies 1.80 eV above the valence-band top and 3.18 eV below the conduction-band bottom. (0/−1) lies 2.47 eV above the valence-band top and 2.51 eV below the conduction-band bottom.", "Counting from the valence-band top, the study from r²SCAN's energies, in the same gap, has (+3/+2) at 0.88 eV; (+2/+1) at 1.05 eV; (+1/0) unsettled at 1.47 eV; (0/−1) at 2.66 eV. That study's energy at a charge of 0 isn't plain r²SCAN's, whose self-interaction tends to spread a carrier. The trapped hole's energy is taken from its orbital, as calculated in the same structure without that carrier.", "At a charge of −1, it has 1 V at 1.67 Å, where O had 1 V at 1.70 Å. At a charge of 0, with one unpaired electron and 75% of the atoms' spin on one N, it has 1 V at 1.77 Å, where O had 1 V at 1.70 Å. At a charge of +1, it has 1 O at 1.47 Å and 1 V at 1.83 Å, where O had 1 V at 1.70 Å, and lies 0.6 Å off the site. At a charge of +2, with one unpaired electron and 63% of the atoms' spin on one N, it has 1 O at 1.39 Å, where O had 1 V at 1.70 Å (of which 1 V is now 1.95 Å away), and lies 0.7 Å off the site. At a charge of +3, it has 2 O at 1.44 Å, where O had 1 V at 1.70 Å (of which 1 V is now 2.05 Å away), and lies 1.1 Å off the site, and 2 O atoms have moved 0.7 Å towards the defect's site.", "At a charge of −1, HSE06 leaves a force of 1.1 eV/Å, net of any in the perfect cell, on an atom, so that state might gain up to some tenths of an eV by relaxing. With self-interaction taken out, the study in r²SCAN traps a hole 2.66 eV from the valence-band top, at a charge of 0. Methods can differ by half an eV or more on such a carrier, even on one structure.", "No charge more positive than +3 was calculated, though it may reach one, so a level may be missing. Only the nearest neighbours are listed, so longer bonds may be left out.", "The charge +2 is stable by only 0.02 eV, which is within this method's error, so it may not be stable at all. In such a compound of V, HSE06's gap may be too wide as well as too narrow, and the levels' depths err with it.", "The remaining notes are on the crystal's structure and ground state.", "The crystal lies 19 meV per atom above another structure of this formula, one from the Materials Project in space group Cmce."]}, "run_times": {"this_property": ["Our DFT code, r²SCAN single point (13 atoms, 4×4×4 k-mesh): 5 s on 4 vCPUs (AMD EPYC).", "Our DFT code, HSE06 single point with band energies (13 atoms, 50 k-points, bands at 4 k-points): 32 s on 16 vCPUs (AMD EPYC).", "Our DFT code, r²SCAN single point with band energies (13 atoms, 5×5×5 k-mesh, bands at 4 k-points): 6 s on 4 vCPUs (AMD EPYC).", "Our DFT code, r²SCAN DFPT Γ-point phonons, permittivity and Born charges with their ground state (13 atoms, 4×4×4 k-mesh, further k-points of its own for the field's response): 18 s on 16 vCPUs (AMD EPYC).", "pydefect, finite-size charge corrections, 28 runs: 2 to 4 s each on 4 vCPUs, summing to 76 s.", "Its runs, timed or not, include those on the perfect crystal, and the semilocal search for the defect's structures."]}}